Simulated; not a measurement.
{"formula": "Ir4Pt", "space_group": "I4/m", "property": "optical response and colour of a metal", "method": {"name": "r²SCAN", "program": "dft", "known_error": "In our tests on 21 metals, its reflectance near 633 nm missed the measured one by 4 percentage points in the median, but by 19 to 28 in copper, TiN and AuAl₂, and in an earlier test by 38 in VN."}, "notes": ["The spectrum is that of independent particles, without local fields or spin–orbit coupling. The free electrons' damping isn't calculated, but taken as 0.1 eV. The transitions between bands are smeared by 0.1 eV, and their lifetimes, which would smooth peaks and dips, are left out.", "A reflectance is a flat surface's at normal incidence, and the colour is that of its mirror reflection in daylight. They and ε are means over polarisations. The film is free-standing and has that mean ε, and the sunlight is AM1.5G. The sphere is far smaller than the wavelength, and a value for a range is a mean over photon energy.", "The lowest plasmon is taken as the first energy at which ε₁ rises through zero with an ε₂ under 2, or under 5 if that zero is sharp."], "values": {"unscreened_plasma_energy_of_free_electrons_eV": 7.92, "polarisation_of_plasmon_and_onset": "none, as they are those of the mean ε", "lowest_plasmon_eV": null, "interband_onset_eV": null, "reflectance_percent": {"450 nm": 75, "550 nm": 74, "633 nm": 75, "650 nm": 76}, "permittivity_at_633_nm": {"ε1": -24, "ε2": 33}, "interband_ε2": {"0.5 eV": 227, "0.75 eV": 99, "1 eV": 55, "1.25 eV": 43, "1.5 eV": 39, "2 eV": 32, "3 eV": 17, "5 eV": 5.7}, "plasmonic_quality_−ε1/ε2_at_633_nm": 0.71, "colour_CIELAB": {"L*": 89, "a*": 0, "b*": 0, "C*": 0}, "sunlight_absorbed_by_an_opaque_piece_percent": 20, "daylight_through_a_10_nm_film_percent": 10, "width_of_hyperbolic_range_eV": 0.0, "absorption_of_a_small_sphere_in_water_um2_per_um3": {"400 to 700 nm": 7.3, "700 to 1350 nm": 1.7}, "mean_interband_ε2_from_800_to_2500_nm": 78}, "structure": {"cell": {"a": 6.109, "c": 3.86}, "sites": [["Ir", "8h", 0.1974, 0.4024, 0], ["Pt", "2a", 0, 0, 0]], "relaxed_in": "r²SCAN", "starting_structure": "a calculated one from the Alexandria database"}, "ground_state": {"method": "r²SCAN", "program": "dft", "energy_above_hull_meV_per_atom": 51, "magnetic_order": "none"}, "notes_on_the_results": {"notes": ["The free electrons' plasma energy is 7.92 eV (7.9 across c and 8.0 along c). The mean ε₁ first rises through zero at 7.70 eV, but with an ε₂ of 3.1 that is too damped to count as a plasmon. With such a loss a zero counts only if its width is under a fifth of its energy, and this one's width is 3.59 eV. The mean ε has no plasmon up to 24 eV.", "The mean ε₂ of the transitions between bands is already over 1 at 0.3 eV, the lowest energy that is looked at, so no onset is given.", "The absorption of a small sphere of it in water has no strong, clear peak between 0.5 and 5 eV, but rises to 51 μm² per μm³ by 5 eV. The sphere's plasmon needs ε₁ near −3.5 and a small ε₂."]}, "run_times": {"this_property": ["r²SCAN single point with independent-particle optics (5 atoms, 864 k-points, 432-point k-mesh for the optics, 92 bands, k·p interpolation between the k-points): 75 s on 4 vCPUs (AMD EPYC)."]}}